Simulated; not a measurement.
{"material": "amorphous Ti₇₄Nb₂₀Pb₆ oxide", "nominal_atomic_percent": {"Nb": 6.58, "O": 67.11, "Pb": 1.97, "Ti": 24.34}, "how_its_cells_were_made": "The learned potential PET-MAD-S 1.6 cooled 6 melts of about 99 atoms (starting temperature 2900 to 3200 K) at 65 to 70 K/ps, with its pressure corrected to DFT's, to 45% of their starting temperature, and then to 300 K in a few ps. VASP, in r²SCAN+rVV10 without spin, then relaxed each glass's atoms and volume at 0 K. Springs kept the hot anions from pairing. So fast a quench leaves more disorder than a real glass has, and the composition may really crystallise or unmix.", "cell": "Number 5 of 6. One cell's values scatter about the glass's.", "atoms_in_the_cell": {"Nb": 6, "O": 65, "Pb": 2, "Ti": 24}, "structure": {"method": "A learned potential's quench, last relaxed in r²SCAN+rVV10 by our DFT code.", "cubic_cell_side_angstrom": 10.645, "positions_angstrom": {"Nb": [[2.32, 7.98, 2.16], [4.15, 2.51, 10.39], [9.44, 7.2, 6.06], [9.66, 10.53, 8.73], [8.62, 4.61, 3.16], [6.99, 10.03, 6.26]], "O": [[8.93, 6.52, 2.58], [5.1, 10.62, 2.26], [4.61, 4.29, 9.29], [7.58, 4.87, 1.46], [1.33, 9.82, 5.38], [9.79, 8.36, 4.5], [0.67, 1.75, 1.63], [9.51, 3.47, 6.68], [9.43, 5.58, 10.58], [2.49, 5.75, 9.65], [5.77, 9.02, 7.92], [3.93, 5.89, 4.41], [7.65, 3.1, 9.39], [0.68, 7.24, 6.66], [8.79, 5.81, 5.07], [7.87, 0.47, 8.09], [3.31, 1.89, 1.54], [5.48, 5.83, 1.15], [5.88, 0.95, 6.29], [8.34, 0.07, 5.17], [1.01, 4.58, 1.16], [0.25, 1.38, 4.99], [4.9, 7.05, 9.29], [2.55, 2.86, 9.18], [1.08, 4.83, 8.12], [5.76, 8.33, 0.94], [7.43, 7.08, 10.22], [6.63, 10.29, 10.31], [2.32, 10.09, 2.88], [3.01, 6.53, 1.39], [3.16, 6.06, 7.17], [10.0, 10.29, 2.86], [5.99, 9.14, 5.0], [3.61, 0.56, 10.27], [2.24, 3.21, 3.62], [2.75, 0.39, 7.74], [6.38, 6.72, 3.37], [4.0, 8.38, 3.33], [0.79, 9.99, 9.58], [2.8, 8.36, 8.41], [9.04, 8.82, 9.18], [0.45, 8.04, 1.61], [4.08, 3.25, 6.78], [1.52, 2.68, 6.61], [7.8, 0.71, 2.11], [7.25, 3.92, 4.12], [10.18, 3.77, 3.74], [5.87, 2.15, 0.35], [8.14, 8.41, 6.57], [5.19, 1.67, 8.64], [5.7, 6.74, 6.3], [9.22, 0.82, 10.45], [10.27, 3.51, 9.74], [0.21, 1.4, 8.2], [9.0, 2.99, 1.65], [1.32, 5.01, 5.33], [0.37, 7.0, 9.49], [7.98, 8.67, 1.87], [8.89, 6.19, 7.77], [2.89, 9.11, 0.57], [1.69, 7.45, 3.93], [3.6, 8.21, 5.82], [3.45, 0.66, 5.31], [10.24, 10.17, 6.91], [3.57, 4.05, 0.9]], "Pb": [[7.44, 4.37, 6.56], [4.97, 4.3, 3.02]], "Ti": [[0.63, 5.1, 10.15], [1.85, 3.08, 1.86], [2.5, 9.91, 9.4], [9.55, 1.14, 1.56], [9.11, 6.99, 9.35], [6.16, 8.36, 9.81], [4.24, 1.46, 6.87], [6.69, 10.11, 1.53], [3.12, 4.21, 8.11], [2.98, 9.69, 4.65], [4.61, 7.6, 7.4], [6.79, 1.42, 9.43], [9.63, 8.27, 2.62], [5.15, 7.46, 4.5], [3.48, 0.04, 1.55], [0.91, 3.29, 4.85], [10.1, 10.37, 4.72], [8.61, 3.86, 0.08], [1.7, 6.9, 8.19], [2.4, 6.42, 5.27], [1.2, 0.73, 6.67], [0.1, 3.24, 7.87], [7.04, 6.84, 1.63], [4.13, 5.69, 10.63]]}}, "density": {"method": "The volume that VASP's r²SCAN+rVV10 gave after the learned potential's quench.", "known_error": "It was 4% from the measured density (root mean square) in 45 oxide glasses and dense films.", "g_per_cm3": 4.35}, "thermal_conductivity": {"method": "Calculated by the harmonic theory of Allen and Feldman, in r²SCAN+rVV10 without spin, by our plane-wave PAW DFT code. That relaxed the cell's atoms again at its volume, to 0.003 eV/Å, and found its force constants by perturbation theory, at 500 eV and Γ. They were interpolated to 4×4×4 wavevectors, with the long-ranged forces of the Born charges. A mode's diffusivity sums its couplings to the others by the heat flux, and we gave that sum's delta function a Gaussian's standard deviation of 1.2 meV, which is four spacings of the lower half of the modes. The modes have Bose–Einstein statistics, and the structure is frozen at every temperature. Anharmonicity, the long free paths of sound waves, any electrons' heat and a film's interfaces are left out.", "known_error": "It usually reads low, and it failed its check on films. For about 55 bulk oxide glasses at room temperature, it gave a median 0.8 of the measured value, and 0.65 to 1.1 for eight in ten. About a quarter of those were measured as diffusivities, which we multiplied by our own heat capacities. For 19 oxide and nitride films the median was 0.8 too, but that range was 0.5 to 1.6, and it predicted the changes between one laboratory's films no better than assuming none. In–Zn and In–Ga–Zn oxides read 0.45 to 0.75, and no oxide of Hf or Zr could be checked. Other temperatures are nearly unchecked, and the cold values can be much lower still, as Si₃N₄'s was at 100 K.", "at_300_k_w_per_m_k": 0.947, "along_x_y_and_z_at_300_k_w_per_m_k": [0.987, 0.913, 0.94], "by_temperature_w_per_m_k": {"100 K": 0.416, "150 K": 0.616, "200 K": 0.763, "250 K": 0.869, "300 K": 0.947, "400 K": 1.05, "500 K": 1.1, "600 K": 1.14}}, "dielectric_response": {"method": "Perturbation theory in r²SCAN+rVV10 by our DFT code, on a shifted 2×2×2 mesh, with the ions' part from the harmonic modes at Γ. One soft mode can dominate that part in a cell.", "known_error": "These weren't themselves checked against measurements. In 356 oxide cells both constants were a median 2% above those of a method in VASP, whose static constant erred by about 25% against measured oxides. That one was 1.6 to 1.8 times too high for five of nine films with much La or Zr, and only 0.4 to 0.6 of the four highest measured constants, those of Nb₂O₅, SrTa₂O₆, LaLuO₃ and a bismuth borate.", "electronic_dielectric_constant": 5.22, "static_dielectric_constant": 28.4, "mean_born_charges_e": {"Nb": 6.46, "O": -2.61, "Pb": 3.32, "Ti": 5.18}}, "run_times": ["r²SCAN+rVV10 relaxation, perturbation theory with a field and Allen–Feldman sums in our DFT code (97 atoms): 486 s on 16 vCPUs (AMD EPYC)."]}